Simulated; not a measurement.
{"property": "adsorption energy beyond DFT", "adsorbate": "SiCl4", "adsorbate_name": "silicon tetrachloride", "adsorbate_formula": "Cl4Si", "surface": "bare hexagonal La₂O₃(0001)", "series": ["Adsorption of the chlorosilanes on bare hexagonal La₂O₃(0001), changing the number of Cl", "Adsorption of the methylchlorosilanes on bare hexagonal La₂O₃(0001), changing the number of Cl", "Adsorption of the compounds SiX4 on bare hexagonal La₂O₃(0001), changing the ligands", "Adsorption of the compounds MCl4 on bare hexagonal La₂O₃(0001), changing the central atom M", "Adsorption of SiCl4 on bare oxides, changing the oxide", "Adsorption of SiCl4 on hexagonal La₂O₃(0001), changing how the surface is ended"], "definition": "The energy of the slab with one adsorbate, less those of the relaxed clean slab and the free adsorbate, so that a negative one means binding. It has no zero-point, thermal or spin–orbit term.", "slab": "The slab was cut from the bulk crystal, with 2 layers of five planes, of which the lowest is held. Its back is bare and relaxed. Its cell has 54 O and 36 La, and one adsorbate on one side, which is 0.83 per nm².", "structures": "A value beyond DFT is from single points on r²SCAN+rVV10's lattice and structures, and not at its own minimum. The structure with the adsorbate is the lowest found in which it stays whole, from poses that learned potentials proposed. Its Si is bonded to 1 O of the surface; 3 of its Cl are each bonded to 1 La of the surface.", "methods": {"RPA": "Exact exchange and the RPA's correlation on PBEsol's orbitals, with PAW, cutoffs of 570 eV for the orbitals and 200 eV for the response, and the DFT code's own corrections for that cutoff and for the mesh. It takes the whole slab, without spin, in a cell 26 Å high, with the Γ point, and the free adsorbate in a box. rSE adds renormalised single excitations.", "the functionals": "Plane-wave PAW DFT, with a dipole correction and Gaussian smearing of 0.01 eV, extrapolated to none. r²SCAN+rVV10 relaxed the slabs at a cutoff of 570 eV with the Γ point. rev-vdW-DF2, RPBE-D3, HSE06-D3 and ωB97M-V are self-consistent single points on those structures, at 510 eV (570 for ωB97M-V). D3 is the dftd3 library's, with zero damping for RPBE and Becke–Johnson damping for HSE06. The free adsorbate is in a box, at Γ. The DFT code's cutoffs are the middle of a smooth edge, and its single points have its search for lower electronic states. The slab's runs have no spin, and that with the adsorbate was tested for a magnetic state."}, "known_errors": {"beyond DFT": "This sort of face and adsorbate is unchecked against measurements. Against 13 measured energies of small molecules on bare TiO₂, RPA+rSE erred by 0.23 eV (29%) on average, nearly all by binding too strongly, which missed our marks; RPA erred by 0.06 eV (8%) on average, which met our marks; r²SCAN+rVV10 erred by 0.14 eV (18%) in the same cases. rSE can overshoot in bonds to a metal with an empty d shell. In 76 adsorptions on covalent faces, mostly weak ones (with a median of 0.4 eV), correcting a cluster to CCSD(T) moved RPA+rSE by 0.03 eV (6%) on average, and the RPA alone lay 0.09 eV (17%) from the result. In tests of convergence alone, a finer mesh or a higher response cutoff moved the RPA by 0.01 eV (1%) on average.", "the functionals": "Against 25 measured energies of small molecules on bare MgO, TiO₂ and ZnO, r²SCAN+rVV10 passed our check. It missed them by 0.12 eV on average (20% of their mean), always binding too strongly, and changes between like cases by 0.08 eV (23%). The other methods' errors in the energies were 9% in rev-vdW-DF2, 17% in RPBE-D3, 24% in HSE06-D3 and 19% in ωB97M-V. None of those adsorbates had Cl or Si, so this case counts as unchecked. In 76 adsorptions of molecules on silicon and, less often, its oxide and nitride, mostly weak ones, the mean differences from our values corrected to CCSD(T) were 8% (0.05 eV) for r²SCAN+rVV10, 10% for rev-vdW-DF2, 12% for ωB97M-V, 15% for RPBE-D3 and 17% for HSE06-D3. In 70 random cases, two searches that were at least as thorough as this one differed by over 0.05 eV in five (by up to 1.2 eV, or about 50%), and in a sixth only one of them found a minimum with the molecule whole. So a lower structure is missed in a few per cent or more. In 25 cases, 1.3 to 2 times the area moved the energy by 0.02 eV on average (1%), and 0.19 at most. In 27 cases on nine crystalline faces, a slab half as thick again moved it by 0.01 eV on average (1%) and 0.08 at most, but on rutile TiO₂(110) the thickness moved it by up to 0.3 eV (12%)."}, "notes": ["In r²SCAN+rVV10 the search also met a lower product of a reaction, so the whole adsorbate is at best metastable."], "adsorption_energy_eV": {"RPA+rSE": -1.49, "RPA": -1.51, "r²SCAN+rVV10": -1.75, "rev-vdW-DF2": -1.45, "RPBE-D3": -1.15, "HSE06-D3": -2.22, "ωB97M-V": -1.76}, "agreement": "All the methods agree on the sign.", "parts_of_RPA+rSE_eV": {"without_correlation": -0.39, "RPA_correlation": -1.12, "single_excitations": 0.02}, "structure": {"about": "In Å, from the slab's nearest atom, with z along the outward normal.", "cell_ang": [[11.786, 0.0, 0.0], [-5.893, 10.207, 0.0], [0.0, 0.0, 31.0]], "adsorbate": ["Si 0.00 0.00 1.68", "Cl -0.01 0.00 3.81", "Cl -1.00 1.93 1.70", "Cl 2.17 -0.10 1.70", "Cl -1.17 -1.84 1.70"], "nearest_atoms_of_the_slab": ["O 0.00 0.00 0.00", "La 0.00 2.32 -1.13", "La 2.01 -1.16 -1.13", "La -2.00 -1.16 -1.13", "O -2.02 3.46 -0.99", "O -1.98 -3.48 -0.99", "O 4.01 0.02 -0.99", "O 1.99 -3.38 -0.46", "O 1.94 3.41 -0.46", "O -3.92 -0.03 -0.46"]}, "run_times": ["the RPA on PBEsol's orbitals, in the DFT code, 2 runs (90 to 95 atoms): 72 to 75 s each on one H100.", "the RPA on PBEsol's orbitals, for the free adsorbate, in the DFT code (5 atoms): 21 s on one H100."]}